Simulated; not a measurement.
{"property": "core-level binding energies and their shifts (XPS)", "surface": "hydroxylated monoclinic ZrO₂(-111), with 4.5 bridging OH per nm²", "species": "HfF4 (hafnium tetrafluoride), adsorbed whole. Its Hf is bonded to 2 O of the surface; 2 of its F are each bonded to 1 Zr of the surface. It accepts 1 hydrogen bond. Within the slab 1 Zr–O bond opened.", "structure_from": "r²SCAN+rVV10 in our DFT code relaxed it, after a search with a learned potential. It's the lowest structure found in which the adsorbate stays whole, and its reactions, which may lead lower, weren't searched for. In that functional it lies at -3.77 eV from the clean slab and the free adsorbate.", "series": ["Core levels after adsorption of compounds of Hf on hydroxylated monoclinic ZrO₂(-111), with 4.5 bridging OH per nm², changing the ligands", "Core levels after adsorption of the compounds MF4 on hydroxylated monoclinic ZrO₂(-111), with 4.5 bridging OH per nm², changing the central atom M", "Core levels after adsorption of HfF4 on hydroxylated crystalline oxides, changing the oxide"], "slab": "The slab was cut from the bulk crystal, with 3 trilayers, of which the lowest is held. Water was split on it, at places that were sought with the learned potential PET-MAD and ranked in r²SCAN+rVV10. Its back has the same ending, which is held too. Here its cell has 12 H, 78 O, 36 Zr, Hf and 4 F in all, on 1.33 nm², which makes 0.75 of the added species per nm². Every OH bridges two Zr, whereas half of those on the like face of HfO₂ are terminal, so the two differ in their sites as well as their cation.", "definition": "A binding energy is the energy that takes one electron out of that atom's core shell, with the other electrons relaxed and the nuclei held, as in the main line of an X-ray photoelectron spectrum (XPS). It counts from the clean face's vacuum level, with the substrate's own lines held where they are on the clean face, as spectra are aligned in practice. A measured spectrum counts from the sample's Fermi level, and so lies several eV lower, so it's the distances between the lines here, the substrate's included, that compare with one. A shift is this line less the other, so that a positive one is a higher binding energy. Its initial-state part is the change in the depth of the shell's Kohn–Sham level without a hole, and its final-state part is the rest, which is negative where the hole is better screened. Satellites, multiplets and vibrations are left out.", "method": "Plane-wave PAW DFT in VASP 6.6.1, in r²SCAN, HSE06 and PBEsol, all on that one structure, with a cutoff of 450 eV, real-space projectors, Gaussian smearing of 0.05 eV, the Γ point, and the Coulomb kernel cut off across the vacuum. The PAW files are H, O, Zr_sv, Hf_sv_GW and F. Each energy is the difference of two self-consistent total energies, with and without the hole (ΔSCF). The hole is spherical and has no spin, and the rest of the core is frozen. The runs have no spin. The electron leaves the slab. Our own classical correction turns the thin slab, with a hole in every cell, into a thick solid with one hole. It treats the hole as a charge in a layered dielectric (after Komsa and Pasquarello, Phys. Rev. Lett. 110, 095505, 2013), whose permittivity is the slab's own answer to a field in r²SCAN. With a hole the bands' fillings are held, with few or no empty bands, so VASP's warnings of too few bands and of their order are expected. The energy is minimised until a step gains under 3 meV, or for at most 16 steps (twice, if those still gain over 30), in PBEsol from the ground state's orbitals, and then in each other functional from the last one's. That aims at the state which grows out of the ground state, though where the hole pulls an empty level down, electrons can drift into it. Charges are Bader's, from critic2, and count the hole's own. They're only a rough guide to a shift, since a hole makes its atom's basin swell, and the border between two atoms of one element moves easily. So a species' gain of Bader electrons overstates what the hole draws from the slab, most of all where its atom is bonded to the surface. A bond here is a distance within about 0.4 Å of the sum of two covalent radii.", "scale": "The calculation gives only differences, so each functional is made to match one measured line of each element, which no shift depends on: Hf 4f7/2 at 14.2 eV from the Fermi level in hafnium (as given by the X-Ray Data Booklet), with HSE06 made to match r²SCAN on HfCl4 gas instead; F 1s at 694.31 eV in HF gas (as given by Beach, 1985); Zr 3d5/2 at 178.8 eV from the Fermi level in zirconium (as given by the X-Ray Data Booklet), with HSE06 made to match r²SCAN on ZrCl4 gas instead; O 1s at 539.9 eV in H2O gas (as given by Ozaki et al., 2016). ", "known_errors": "Our lab check was on OH, water and small molecules on oxides, half of them on TiO₂. r²SCAN missed 14 measured shifts between two lines of one element in one sample by 0.30 eV on average, or 11% of their mean size (HSE06 by 0.31 eV and PBEsol by 0.29 eV), and by 1.1 at most, and had the right sign in 14 of the 14 of 0.2 eV or more. It missed 4 distances between lines of unlike elements by 0.34 eV on average, or 0.16% (HSE06 by 0.26 eV and PBEsol by 0.53 eV), and by 0.5 at most. That met our own marks. It had no case like this one, with such a species on this sort of substrate, so these values' errors may be larger. A transition metal's own line in a compound is less sure: r²SCAN missed 6 measured shifts of Ti, Cr, Fe and Co between gases by 0.45 eV on average, or 18% (HSE06 by 0.30 eV). The scale of Hf and Zr is set in a metallic crystal, and carries over to other materials less well. On such scales r²SCAN's binding energies of gases were off from measurements by -0.1 to +0.1 eV for Sn, -1.2 to -0.3 eV for Ti, -1.1 to -0.3 eV for Cr, +0.3 to +0.4 eV for Fe and +0.2 to +0.9 eV for Co (at most 0.3%), and no other element was tested. A distance between such a line and another element's has that error too, and shifts between like compounds should be surer. On the molecules by which we chose the PAW files, r²SCAN's shifts differed on average from those of all-electron PySCF, whose whole core relaxes, by 0.04 eV for Hf (2%; 3 molecules; 0.25 eV in the final-state part alone), 0.03 eV for F (3%; 8 molecules; 0.01 eV in the final-state part alone), 0.05 eV for Zr (2%; 4 molecules; 0.05 eV in the final-state part alone) and 0.03 eV for O (2%; 8 molecules; 0.05 eV in the final-state part alone). In tests on a few insulators and semiconductors, a line moved by 0.03 eV on average and 0.16 at most with the holes twice as far apart, at the same coverage (21 holes, in PBEsol); by 0.03 eV on average and 0.10 at most with a thicker slab (9 holes, in PBEsol); by 0.01 eV on average and 0.08 at most with a finer k-mesh (15 holes, in PBEsol); by 0.03 eV on average and 0.13 at most with a cutoff of 600 eV and exact projectors (9 holes, in r²SCAN). Between our thin slabs of one compound, the distance of the substrate's own lines from each other varies by up to about 0.4 eV (0.7 in SrTiO₃). No shift of a surface species from a free molecule was checked against measurements, and such a one also has the error of the face's vacuum level. The lines are for this coverage, and include the field of the species in the other cells. In three PBEsol tests outside metals, a quarter of the coverage moved a line by 0.14 to 0.37 eV, or 14 to 27% of the species' change to the vacuum level. A line also depends on its structure: bonds 0.02 Å shorter moved one molecule's Hf 4f by 0.22 eV.", "substrate": {"about": "Its own lines are of a hole on one atom near the clean slab's middle, which is only 5 Å under its outermost atoms, moved by their initial-state shifts to the mean of that element's atoms there.", "binding_energy_eV": {"Zr 3d5/2": {"r²SCAN": 186.1, "HSE06": 186.12, "PBEsol": 185.78}, "O 1s": {"r²SCAN": 534.66, "HSE06": 534.63, "PBEsol": 534.83}}, "standard_deviation_of_those_atoms'_levels_in_r²SCAN_eV": {"Zr": 0.05, "O": 0.22}, "electronic_permittivity_in_the_slab's_middle_in_r²SCAN": 4.9, "change_of_the_vacuum_level_from_the_clean_face's_in_r²SCAN_eV": 0.82}, "lines": [{"line": "Hf 4f7/2", "atom": "Hf1", "which_is": "Hf in HfF4, bonded to 4 F, and to 2 O of the surface", "atoms_like_it_with_itself": 1, "bond_lengths_ang": {"F": [1.92, 1.96, 2.0, 2.04], "surface O": [2.14, 2.17]}, "height_over_the_clean_face's_outermost_heavy_atom_ang": 1.2, "binding_energy_eV": {"r²SCAN": 22.1, "HSE06": 22.14, "PBEsol": 21.7}, "shifts": [{"from": "free HfF4's Hf bonded to 4 F", "eV": {"r²SCAN": -3.11, "HSE06": -3.13, "PBEsol": -3.16}, "initial-state_part_in_r²SCAN_eV": -1.21, "final-state_part_in_r²SCAN_eV": -1.9}], "in_r²SCAN": {"bader_charge_without_and_with_the_hole_e": [2.74, 2.96], "species'_gain_of_bader_electrons_with_the_hole": 0.38, "correction_for_the_hole's_images_already_included_eV": 2.58}}, {"line": "F 1s", "atom": "F2", "which_is": "F in HfF4, bonded to Hf, and to Zr of the surface", "atoms_like_it_with_itself": 2, "bond_lengths_ang": {"Hf": [2.0], "surface Zr": [2.27]}, "height_over_the_clean_face's_outermost_heavy_atom_ang": 0.7, "binding_energy_eV": {"r²SCAN": 690.18, "HSE06": 690.15, "PBEsol": 690.15}, "shifts": [{"from": "free HfF4's F bonded to Hf", "eV": {"r²SCAN": -2.42, "HSE06": -2.45, "PBEsol": -2.47}, "initial-state_part_in_r²SCAN_eV": -0.8, "final-state_part_in_r²SCAN_eV": -1.62}], "in_r²SCAN": {"bader_charge_without_and_with_the_hole_e": [-0.75, 0.0], "species'_gain_of_bader_electrons_with_the_hole": 0.18, "range_of_the_like_atoms'_initial-state_shifts_from_this_one_eV": [0.0, 0.11], "correction_for_the_hole's_images_already_included_eV": 2.5}}, {"line": "F 1s", "atom": "F3", "which_is": "F in HfF4, bonded to Hf", "atoms_like_it_with_itself": 2, "bond_lengths_ang": {"Hf": [1.92]}, "height_over_the_clean_face's_outermost_heavy_atom_ang": 2.9, "binding_energy_eV": {"r²SCAN": 689.57, "HSE06": 689.52, "PBEsol": 689.59}, "shifts": [{"from": "free HfF4's F bonded to Hf", "eV": {"r²SCAN": -3.03, "HSE06": -3.07, "PBEsol": -3.03}, "initial-state_part_in_r²SCAN_eV": -1.74, "final-state_part_in_r²SCAN_eV": -1.29}], "in_r²SCAN": {"bader_charge_without_and_with_the_hole_e": [-0.7, 0.05], "species'_gain_of_bader_electrons_with_the_hole": 0.2, "correction_for_the_hole's_images_already_included_eV": 2.85}}, {"line": "Zr 3d5/2", "atom": "Zr4", "which_is": "surface Zr bonded to 6 O, and to F of the species", "atoms_like_it_with_itself": 2, "bond_lengths_ang": {"O": [2.03, 2.08, 2.08, 2.14, 2.24, 2.28], "species F": [2.27]}, "height_over_the_clean_face's_outermost_heavy_atom_ang": -1.6, "binding_energy_eV": {"r²SCAN": 186.2, "HSE06": 186.22, "PBEsol": 185.88}, "shifts": [{"from": "the substrate's own line", "eV": {"r²SCAN": 0.09, "HSE06": 0.1, "PBEsol": 0.1}, "initial-state_part_in_r²SCAN_eV": -0.05, "final-state_part_in_r²SCAN_eV": 0.14}], "in_r²SCAN": {"bader_charge_without_and_with_the_hole_e": [2.67, 2.73], "range_of_the_like_atoms'_initial-state_shifts_from_this_one_eV": [0.0, 0.27], "correction_for_the_hole's_images_already_included_eV": 2.21}}, {"line": "O 1s", "atom": "O5", "which_is": "surface O bonded to 3 Zr, and to Hf of the species", "atoms_like_it_with_itself": 1, "bond_lengths_ang": {"Zr": [2.24, 2.28, 2.3], "species Hf": [2.14]}, "height_over_the_clean_face's_outermost_heavy_atom_ang": -0.9, "binding_energy_eV": {"r²SCAN": 534.85, "HSE06": 534.9, "PBEsol": 535.01}, "shifts": [{"from": "the substrate's own line", "eV": {"r²SCAN": 0.19, "HSE06": 0.26, "PBEsol": 0.18}, "initial-state_part_in_r²SCAN_eV": 0.01, "final-state_part_in_r²SCAN_eV": 0.18}], "in_r²SCAN": {"bader_charge_without_and_with_the_hole_e": [-1.36, -0.83], "correction_for_the_hole's_images_already_included_eV": 2.34}}, {"line": "O 1s", "atom": "O6", "which_is": "surface O bonded to H and Zr, and to Hf of the species", "atoms_like_it_with_itself": 1, "bond_lengths_ang": {"H": [0.96], "Zr": [2.18], "species Hf": [2.17]}, "height_over_the_clean_face's_outermost_heavy_atom_ang": 0.5, "binding_energy_eV": {"r²SCAN": 536.81, "HSE06": 536.81, "PBEsol": 536.81}, "shifts": [{"from": "the substrate's own line", "eV": {"r²SCAN": 2.15, "HSE06": 2.18, "PBEsol": 1.98}, "initial-state_part_in_r²SCAN_eV": 0.85, "final-state_part_in_r²SCAN_eV": 1.3}], "in_r²SCAN": {"bader_charge_without_and_with_the_hole_e": [-1.32, -0.8], "correction_for_the_hole's_images_already_included_eV": 2.49}}], "agreement_of_the_functionals": {"shifts_whose_sign_they_agree_on": 5, "shifts_whose_sign_they_disagree_on": 0, "other_shifts_within_0.1_eV_of_zero_in_one_or_more": 1, "their_mean_span": "0.07 eV, or 4% of the shifts' mean size"}, "clean_face's_top_atoms'_binding_energies_in_r²SCAN_eV": ["O bonded to H and 2 Zr, 0.0 Å deep: 535.68", "O bonded to H and 2 Zr, 0.3 Å deep: 536.22", "Zr bonded to 7 O, 1.2 Å deep: 186.55", "O bonded to 3 Zr, 1.2 Å deep: 534.07", "Zr bonded to 6 O, 1.7 Å deep: 185.88", "O bonded to 4 Zr, 2.6 Å deep: 534.58", "Zr bonded to 7 O, 2.0 Å deep: 186.24", "O bonded to 3 Zr, 1.8 Å deep: 534.34", "O bonded to 3 Zr, 2.8 Å deep: 534.17"], "structure": {"about": "In Å, with z along the outward normal. The atoms with lines are numbered, and the rest of the species and the slab's nearest atoms follow.", "cell_ang": [[11.97, 0.0, 0.0], [-4.981, 11.115, 0.0], [0.0, 0.0, 23.0]], "atoms": ["Hf1 0.00 0.00 0.00", "F2 0.38 -1.90 -0.51", "F3 -0.94 -0.16 1.66", "Zr4 0.43 -2.03 -2.77", "O5 0.00 0.08 -2.14", "O6 -2.03 0.22 -0.72", "F 1.83 0.07 0.71", "F 0.32 1.98 -0.40", "H -2.77 0.32 -0.12", "H 2.68 0.85 -0.64", "O 0.39 -2.36 -4.77", "O 2.40 -1.38 -2.94", "O -0.87 -3.55 -2.19", "O 1.63 -3.79 -2.50", "Zr -2.12 0.47 -2.88", "Zr 0.97 2.14 -2.49", "O -1.65 -1.48 -3.51", "H -3.22 -2.02 -0.99", "O 2.67 1.11 -1.58", "O -0.87 2.05 -3.71", "O -0.17 3.94 -2.16", "O -4.07 -0.12 -2.60", "O 1.96 1.27 -4.05", "H 4.01 -1.44 -0.73", "O -3.20 2.30 -2.70", "Zr 3.58 -3.17 -2.90", "O 2.34 3.68 -2.49", "Zr 0.13 -5.42 -2.46", "O -3.76 -2.64 -1.49", "Zr -1.36 -1.40 -5.64", "Zr -2.66 -3.49 -3.22"]}, "run_times": ["the ground state of a slab in VASP, in PBEsol and then r²SCAN and then HSE06, with its answer to a field (131 atoms): 3,281 s on 16 vCPUs (Intel Xeon).", "a core hole of a slab in VASP, in PBEsol and then r²SCAN and then HSE06, 6 runs (131 atoms): 2,168 to 4,578 s each on 16 vCPUs (AMD EPYC, Intel Xeon)."]}